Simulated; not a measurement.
{"formula": "RbKNbCl6", "space_group": "P-31c", "property": "refractive index and optical absorption", "method": {"name": "r²SCAN+rVV10 by independent particles, moved to HSE06's gap, without excitons, local fields, phonons or spin–orbit coupling", "program": "dft", "known_error": "We have no test on magnets, and in our tests on 54 other crystals with direct gaps over 1.2 eV, it missed the refractive index measured below the gap by 3% on average."}, "notes": ["The onsets share the error of HSE06's gap. In our one test on a magnet of a 4d or 5d metal HSE06's gap was about 2 eV wider than the measured one, and in 44 magnetic insulators of 3d metals it missed by 0.7 eV on average.", "The remaining notes are on the crystal's structure and ground state.", "Without a U, the gap in r²SCAN+rVV10 of a compound with moments on an open d shell can be several times too narrow.", "r²SCAN+rVV10 can choose the wrong magnetic order, or give one to a crystal that really has none."], "caution": "Some of these results are doubtful; see the notes after them.", "structure": {"cell": {"a": 7.506, "c": 11.854}, "sites": [["Rb", "2b", 0, 0, 0], ["K", "2c", "1/3", "2/3", 0.25], ["Nb", "2d", "2/3", "1/3", 0.25], ["Cl", "12i", 0.0674, 0.4064, 0.6312]], "relaxed_in": "r²SCAN+rVV10", "starting_structure": "a calculated one from the Alexandria database"}, "values": {"refractive_index_at_long_wavelengths": 1.72, "electronic_permittivity": 2.97, "refractive_index_at_589_nm": 1.69, "refractive_index_at_589_nm_by_polarisation": {"across c": 1.7, "along c": 1.67}, "birefringence_at_long_wavelengths": 0.02, "birefringence_at_589_nm": 0.078, "abbe_number": null, "onset_of_direct_absorption_at_1_per_μm_eV": 1.74, "onset_above_band_gap_eV": 0.09, "onset_of_direct_absorption_at_10_per_μm_eV": 4.65, "direct_absorption_at_589_nm_per_μm": 0, "efficiency_of_an_ideal_solar_cell_0.5_μm_thick_by_direct_absorption_percent": 8.1}, "ground_state": {"method": "r²SCAN+rVV10", "program": "dft", "energy_above_hull_meV_per_atom": 74, "magnetic_order": "ferromagnetic", "kind_of_order_is_decided_in_this_method": false}, "notes_on_the_results": {"notes": ["Every transition is moved up by 1.18 eV, which makes the least direct gap 1.65 eV, as in HSE06. That is also its band gap.", "The transition across r²SCAN+rVV10's least direct gap, at Γ, is forbidden or nearly so: its Kane energy 2|p|²/m is under 0.01 eV. No transition at that point up to 3.0 eV higher has a mean Kane energy of 1 eV.", "The polarisations' onsets lie close together: their spread, from where one reaches 1 per μm to where all do, is 0.03 eV.", "Up to 9 eV, the mean ε₂, smoothed by 0.1 eV, has 5 peaks, of which the lowest in energy and the most prominent are 0.57 at 1.8 eV, 3.3 at 5.2 eV, 3.5 at 7.6 eV and 4.8 at 8.8 eV.", "The mean index rises by 0.1657 from 656 to 486 nm, for an Abbe number of 4.2, which doesn't count, since the crystal absorbs at or near those wavelengths.", "Sunlight (AM1.5G) offers 24.1 mA/cm² above the band gap of 1.65 eV, of which a film 500 nm thick on a mirror, with no reflection at its front, absorbs 6.7. With only the radiative loss of a perfect absorber with that gap, a film's efficiency would be 8.1%. That is as uncertain as the absorption near the edge.", "The shift exceeds the gap that it corrects, so the strength of the absorption near the edge is uncertain. Where that absorption is strong, the index is uncertain too, even at long wavelengths. In a magnet one shift for all transitions is crude, and those within an ion's own shell, which colour many such crystals, are missing. Its magnetic order, with its orbitals, has less symmetry than the given structure, and so adds to any difference between polarisations. Domains, or warmth, would average that part out.", "The order of its spins splits polarisations that the given structure makes alike, so the spread of the onsets is unsure, and the birefringence may owe something to that order.", "The remaining notes are on the crystal's structure and ground state.", "The magnetic order is undecided, since the lowest states are too close to rank with confidence. The spins lie 7.3 Å or more apart and hardly couple, so they would be paramagnetic at all but the lowest temperatures.", "A distortion to a lower symmetry strains the crystal by up to 0.3% and shifts atoms by up to 0.04 Å, which is averaged out in the structure that is given."]}, "run_times": {"this_property": ["HSE06 single point with band energies (18 atoms, 18 k-points, bands at 5 k-points, spin-polarised): 48 s on 32 vCPUs (Intel Xeon).", "r²SCAN+rVV10 single point with independent-particle optics (18 atoms, 75 k-points, 184 bands, k·p interpolation between the k-points, spin-polarised): 33 s on 16 vCPUs (AMD EPYC).", "r²SCAN+rVV10 single point with independent-particle optics (18 atoms, 75 k-points, 1 k-point for the optics, 34 empty bands, spin-polarised): 82 s on 16 vCPUs (Intel Xeon).", "Together these used 56 vCPU-minutes."]}}